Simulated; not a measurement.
{"formula": "CrTaO4", "space_group": "P2/c", "property": "orbital make-up of the electronic states", "method": {"name": "r²SCAN+U (U = 1 eV on Cr), with Löwdin's projections of the states", "program": "our DFT code", "known_error": "In our tests on eleven compounds of Cr to Ni, VASP's U, which acts on other orbitals than our DFT code's, gave the d states 1 to 9 points more of the valence edge, in one made the lowest empty state another band's, and moved the d states' centre up by up to 0.4 eV and the anion's p down by up to 0.6 in the five where those were compared, while another choice of orbitals often changes a share by 10 to 60% of itself."}, "notes": ["Our DFT code projects the states on free atoms' orbitals, made orthogonal by Löwdin's method, and our own script averages over energy, so counts and shares are approximate.", "A shell's centre is the mean energy of the middle 80% of its filled states, over all its element's atoms, and its marks are the means around their 10% and 90% points. Its count includes its share of the bonds, so a formally empty shell has one too.", "What a shell has below the lowest energy that is counted, as in the 2s bands of N, O and F, is left out, so its count can be short.", "Energies are from the valence-band top, and states are counted down to −12 eV. A shell may have gaps between its marks, so its centre is a mean and needn't be a level. Weight in a distant band can pull a mark far out, and the centre too.", "The U lowers the filled states of the shell that it acts on and raises the empty ones, so these figures depend on its size.", "The shares of the highest filled and the lowest empty state are means over any states that are degenerate with them. Those within 0.3 eV can differ, since a flatter band nearby can outweigh that state.", "The rest of the states lies in shells that aren't named, such as most elements' outer s, or in no orbital, as between the atoms. Most metals' empty p shells aren't projected on, so their neighbours' counts and shares take in part of that weight.", "These states are calculated without spin–orbit coupling, which would split Ta 5d.", "The remaining notes are on the crystal's structure and ground state.", "In our tests on oxides, the gap in r²SCAN with a U missed measured ones by 0.5 eV on average, and was about as often too wide as too narrow.", "r²SCAN+U can choose the wrong magnetic order, or give one to a crystal that really has none."], "values": {"filled_shells": {"Cr 3d": {"electrons_per_atom": 4.0, "centre_eV": -2.25, "lower_mark_eV": -5.5, "upper_mark_eV": -0.3}, "Ta 5d": {"electrons_per_atom": 2.3, "centre_eV": -4.7, "lower_mark_eV": -6.1, "upper_mark_eV": -2.0}, "O 2p": {"electrons_per_atom": 4.9, "centre_eV": -3.47, "lower_mark_eV": -5.8, "upper_mark_eV": -1.3}}, "shares_within_0.3_eV_of_the_valence_band_top_percent": {"Cr 3d": 52, "O 2p": 42, "Ta 5d": 3, "the rest": 3}, "shares_within_0.3_eV_of_the_conduction_band_bottom_percent": {"Cr 3d": 43, "Ta 5d": 39, "O 2p": 11, "the rest": 7}, "shares_of_the_highest_filled_state_percent": {"Cr 3d": 48, "O 2p": 47, "Ta 5d": 3, "the rest": 2}, "shares_of_the_lowest_empty_state_percent": {"Ta 5d": 50, "Cr 3d": 40, "O 2p": 7, "the rest": 3}}, "structure": {"cell": {"a": 4.585, "b": 5.579, "c": 5.015, "beta": 90.54}, "sites": [["Cr", "2e", 0, 0.149, 0.25], ["Ta", "2f", 0.5, 0.6739, 0.25], ["O", "4g", 0.2292, 0.1139, 0.9174], ["O", "4g", 0.2733, 0.3856, 0.4204]], "relaxed_in": "r²SCAN+U (U = 1 eV on Cr)", "starting_structure": "a calculated one from the Alexandria database"}, "ground_state": {"method": "r²SCAN+U", "program": "our DFT code", "energy_above_hull_meV_per_atom": 0, "magnetic_order": "antiferromagnetic"}, "run_times": {"this_property": ["Our DFT code, r²SCAN+U single point with density of states (24 atoms, 75 k-points, 660-point k-mesh for the density of states, spin-polarised): 63 s on 16 vCPUs (AMD EPYC)."]}}